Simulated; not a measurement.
{"formula": "Ag4Mo2O9", "space_group": "P-1", "property": "Bader charges", "method": {"name": "r²SCAN, with Bader's analysis of the density", "program": "our DFT code", "known_error": "In our tests on over 100 crystals, our DFT code's and VASP's mean charges of an element differed by 0.01 e in the median, and by about 0.3 e at most, in perchlorates, where our DFT code's match a calculation with all the electrons."}, "notes": ["Sites are numbered by element in the order of the structure's list, and are given only where an element's atoms differ by 0.05 e or more.", "A Bader charge is not an oxidation state: in a salt it's usually smaller, and in an alloy it also counts how the atoms share the space.", "Our own script averages the atoms' charges, and gives any maximum of the density on a bond between two like atoms of a non-metal or metalloid to those atoms.", "Electrons between the atoms, as in an electride, count as an atom's unless the density has a maximum there.", "The remaining notes are on the crystal's structure and ground state.", "Without a U, r²SCAN can turn an insulating oxide or halide with moments into a metal.", "r²SCAN can give a metal moments that are too large, or that the real one lacks, and can choose the wrong order."], "caution": "The crystal's structure or ground state is in some doubt; see the notes after the results.", "values": {"mean_charges_e": {"Ag": 0.89, "Mo": 2.76, "O": -1.01}, "charges_of_unlike_sites_e": {"O1": -1.01, "O2": -0.99, "O3": -1.06, "O4": -0.98, "O5": -0.98, "O6": -1.04, "O7": -0.98, "O8": -0.98, "O9": -1.06}, "mean_basin_volumes_Å3": {"Ag": 16.5, "Mo": 9.2, "O": 12.5}}, "structure": {"cell": {"a": 5.434, "b": 5.47, "c": 14.694, "alpha": 92.82, "beta": 90.2, "gamma": 115.41}, "sites": [["Ag", "2i", 0.1478, 0.3778, 0.2504], ["Ag", "2i", 0.1456, 0.3265, 0.5035], ["Ag", "2i", 0.1412, 0.3368, 0.7503], ["Ag", "2i", 0.1693, 0.3309, 0.0004], ["Mo", "2i", 0.4815, 0.9924, 0.1399], ["Mo", "2i", 0.4926, 0.0156, 0.3605], ["O", "2i", 0.1945, 0.7025, 0.0898], ["O", "2i", 0.214, 0.7358, 0.4043], ["O", "2i", 0.2275, 0.0215, 0.2497], ["O", "2i", 0.2098, 0.9866, 0.5919], ["O", "2i", 0.2257, 0.0192, 0.9082], ["O", "2i", 0.283, 0.7648, 0.7487], ["O", "2i", 0.4724, 0.2796, 0.0927], ["O", "2i", 0.4866, 0.3122, 0.4139], ["O", "2i", 0.5039, 0.7467, 0.2482]], "relaxed_in": "r²SCAN", "starting_structure": "a calculated one from the Alexandria database"}, "ground_state": {"method": "r²SCAN", "program": "our DFT code", "energy_above_hull_meV_per_atom": 51, "magnetic_order": "ferromagnetic", "kind_of_order_is_decided_in_this_method": false}, "notes_on_the_results": {"notes": ["The remaining notes are on the crystal's structure and ground state.", "The magnetic order is undecided, since the lowest states are too close to rank with confidence.", "The ground state's Fermi level lies about 0.8 eV below a gap of about 1.2 eV, with 4 holes between them for every 30 atoms."]}, "run_times": {"this_property": ["Our DFT code, r²SCAN single point with Bader charges (30 atoms, 280 k-points, spin-polarised): 4.2 min on 16 vCPUs (AMD EPYC)."]}}